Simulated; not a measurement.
{"formula": "K2GeAs2", "space_group": "Ibam", "property": "point defect", "of": {"defect": "Si on As's site"}, "method": {"name": "r²SCAN+rVV10 supercell at one k-point, searched from several starting structures in PBEsol, corrected for its size, and set against HSE06's band edges", "program": "VASP 6.6.1, with our DFT code for the band edges and the permittivity, and pydefect 0.10.1 for the correction", "known_error": "Twenty-four acceptors' levels were 0.26 eV from measured ones on average, and mostly too deep, and localised holes were up to 0.8 eV too deep; formation energies were 0.5 eV off for Schottky and Frenkel pairs, nearly all in halides, and a like calculation of neutral oxygen vacancies was 0.8 eV off."}, "notes": ["Charges from +1 to −1 were calculated, in a supercell of 50 atoms whose images lie 12.3 Å apart. There, at one mean-value k-point, away from Γ, VASP relaxed nine defect structures with PBEsol, and then, with r²SCAN+rVV10, the best at each charge that the defect held. A relaxation stops, often at its first step in the second functional, once it is predicted to gain under 4 meV more in the first or 8 meV in the second, and that gain is counted. One that runs out of steps may have up to 50 meV left. The size correction (after Kumagai and Oba) uses a static permittivity of 7.2 to 16.5 by axis.", "Only the nearest neighbours are listed, so longer bonds may be left out."], "caution": "Some of these results are doubtful; see the notes after them.", "structure": {"cell": {"a": 6.957, "b": 13.291, "c": 6.528}, "sites": [["K", "8j", 0.1662, 0.3575, 0], ["Ge", "4a", 0, 0, 0.25], ["As", "8j", 0.1736, 0.1039, 0]], "relaxed_in": "r²SCAN+rVV10", "starting_structure": "a measured one from the Crystallography Open Database"}, "values": {"host_band_gap_eV": 1.57, "stable_charges": [0, -1], "further_charges_may_be_stable": true, "transition_levels": [{"charges": "0/-1", "above_valence_band_eV": 0.95, "below_conduction_band_eV": 0.62, "kind": "hole localised at the defect"}], "formation_energy_with_fermi_level_at_valence_band_top_eV": {"+1": 1.81, "0": 1.4, "-1": 2.35}, "formation_energy_with_fermi_level_in_mid_gap_eV": 1.4, "growth_for_these_energies": {"favours_the_defect": "most", "chemical_potentials_from_elements_at_0_K_eV": {"Si": -0.34, "As": -0.71}, "in_equilibrium_with": ["solid K₃Ge₁₇ from the Materials Project", "solid KGe from the Materials Project", "solid K₂SiAs₂ from the Materials Project"]}, "unpaired_electrons": {"0": 1, "-1": 0}}, "ground_state": {"method": "r²SCAN+rVV10", "program": "our DFT code", "energy_above_hull_meV_per_atom": 0, "magnetic_order": "none"}, "notes_on_the_results": {"notes": ["Aligned by the mean electrostatic potential, HSE06's valence-band top lies 0.23 eV below r²SCAN+rVV10's, and its conduction-band bottom 0.26 eV above r²SCAN+rVV10's, whose gap is 1.09 eV with the supercell's settings. Unless it is said below, a deep level stays put while those edges move, so its depth changes by that edge's shift.", "At the level (0/−1) the hole is localised on a single Si (one with 2 Ge and 6 K neighbours). Its energy is taken from the orbital that it empties, in the distorted cell with that orbital filled, since r²SCAN would spread it out, and moves with the valence-band top from r²SCAN to HSE06. In our tests holes that spread this far over their neighbours came out 0.2 to 0.3 eV too deep in a cell of the usual size. It isn't known whether the defect can turn positive, since no starting structure put a second hole into the first one's distortion.", "At a charge of −1, it has 2 Ge at 2.40 Å and 5 K at 3.33 to 3.50 Å, where As had 2 Ge at 2.46 Å and 5 K at 3.37 to 3.49 Å. At a charge of 0 the defect has the localised hole. 36% of its orbital is on one Si, with 6% on one As nearby. The Si's 2 bonds to Ge, of 2.40 Å, lengthen by 0.02 Å, and its 6 bonds to K, of 3.33 to 3.56 Å, change by between −0.03 and +0.10 Å.", "At a charge of +1 it or the atoms near it can rearrange, but the best such structure that was found misses being stable by 0.41 eV where it comes nearest: it has 2 Ge at 2.38 Å, 1 As at 2.76 Å and 2 K at 3.28 to 3.49 Å, where As had 2 Ge at 2.46 Å and 5 K at 3.37 to 3.49 Å (of which 4 K are now 3.73 to 4.13 Å away), and lies 0.7 Å off the site.", "The following capture's numbers are only for information, and aren't settled, since the carrier is loosely trapped, and in GaN such a one's emission came out 0.8 eV too low. At a charge of 0 the defect can capture an electron from the conduction-band bottom, which frees 0.62 eV. The atoms then move, by 1.9 amu^½ Å in mass-weighted distance, and give 0.20 eV to phonons, so the emission peaks at 0.42 eV. Of that relaxation, 0.09 eV is the correction for the cell's size, mostly for the ions' polarisation beyond it. The motion and its forces are only those within the cell. By the forces that set off that motion, the phonons' mean energy is 23 meV, and so the Huang–Rhys factor is 8.9. That makes the band 0.16 eV wide at half its height in the cold, and 0.25 eV at 300 K. The two states' parabolas cross 0.22 eV up, which is the classical barrier to capture without light. Any error in HSE06's gap passes into these energies.", "The remaining notes are on the crystal's structure and ground state.", "At its size, the gap in r²SCAN+rVV10 is typically 20 to 40% too narrow, by our tests, and can be under half the real one."]}, "run_times": {"this_property": ["Our DFT code, r²SCAN single point, 2 runs (10 atoms): 6 s (32 k-points) and 16 s (128 k-points) on 4 vCPUs (AMD EPYC).", "Our DFT code, r²SCAN single point with band energies, 3 runs (10 atoms, 32 k-points): from 12 s (bands at 17 k-points) to 22 s (bands at 61 k-points) on 4 vCPUs (AMD EPYC), summing to 46 s.", "Our DFT code, HSE06 single point with band energies (10 atoms, 48 k-points, bands at 2 k-points): 22 min on 16 vCPUs (Intel Xeon).", "Our DFT code, r²SCAN single point with band energies (10 atoms, 75 k-points, bands at 4 k-points): 14 s on 4 vCPUs (Intel Xeon).", "Our DFT code, r²SCAN DFPT Γ-point phonons, permittivity and Born charges with their ground state (10 atoms, 75 k-points, further k-points of its own for the field's response): 53 s on 16 vCPUs (Intel Xeon).", "pydefect, finite-size charge corrections, 14 runs: 2 s each on 4 vCPUs (Intel Xeon), summing to 28 s.", "Its runs, timed or not, include those on the perfect crystal, and any on an element, but not those behind its hull of competing phases."]}}